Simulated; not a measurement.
{"material": "amorphous SiO₂/largely crystalline HfO₂ with an oxide layer of 75% V and 25% Tc", "family": "dipole layers between amorphous silica and largely crystalline hafnia", "design": {"dopant": "Tc", "codopant": "V", "share": 75}, "added_cations_1e14_per_cm2": {"Tc": 1.81, "V": 5.44}, "method": "Learned potentials made this structure. NEP89 quenched the two films, and PET-MAD relaxed them, and then, with every mass set to 25 u, melted the middle of the stack at 5000 K, held it at 3200 K for 4.5 ps, cooled it to 1400 K in 9 ps and then to 100 K, and relaxed it. r²SCAN at 500 eV (PAW, Γ point, dipole correction) then relaxed it for up to 12 steps, towards 0.12 eV/Å. Atoms tagged 0 stayed where the potentials put them, and those tagged 2 moved as one body. The undoped stacks' and crystalline oxides' values were calculated beforehand in the DFT code, with the same PAW files. A threshold shift is the vacuum step of a blank, which is the same stack with a layer of HfO₂, less this stack's. In trials with Tc alone, no chain of bonds joined the silica to the hafnia in 8 of 11 cells. The shift of such a cell is that of two separate faces with the oxide between them, and not of a bonded gate stack.", "check_against_measurements": "This method missed its check: for six elements, differences between mean shifts were 0.32 V off, where 0.25 was allowed and predicting no change gives 0.44. That supports a large change's direction, and not its size. The other quantities are unchecked. No measured shift was compared for Tc. No measured shift was compared for V.", "limits": "There is no silicon channel, gate metal or fixed charge, and the layer was put at the interface by hand. The potentials have no explicit long-range electrostatics. PET-MAD's energies favour large dipoles more than r²SCAN's do, so it probably exaggerates differences between layers. The slab's free faces can set its gap. The melt's height is fixed by an assumed volume for each oxide, which the added thickness mostly repeats.", "note": "This is one small glass. Its step scatters from glass to glass by 0.6 to 1.2 V, depending on the layer, so only the mean of many is a prediction. A state's shares are as the DFT code divides it among the atoms, and another division would give other shares.", "zero_of_the_shifts": "The blank only adds HfO₂ to HfO₂, which should shift nothing, yet its vacuum step lies 0.26 ± 0.05 V from that of the stack with no layer, for an unknown cause. So the zero of these shifts is unsure by about that much, and those from the blank were mostly more negative than the measured ones. This layer's mean shift is negative from the blank and positive from the stack with no layer, so the calculation doesn't show which way it moves a threshold.", "r2SCAN": {"vacuum_step_hafnia_less_silica_eV": -1.267, "slab_gap_eV": 1.46, "highest_filled_state_shares": {"O": 0.95, "Si": 0.0, "Hf": 0.05, "Tc": 0.0, "V": 0.0}, "lowest_empty_state_shares": {"O": 0.44, "Si": 0.0, "Hf": 0.03, "Tc": 0.52, "V": 0.0}, "threshold_shift_V": -0.373, "largest_force_left_eV_per_angstrom": 0.113, "dopants": {"Tc": {"effective_coordination_number": 4.17, "oxygen_bond_angstrom": 1.747, "share_of_its_oxygens_on_Si": 0.0, "share_of_its_oxygens_on_Hf": 0.56}, "V": {"effective_coordination_number": 3.86, "oxygen_bond_angstrom": 1.712, "share_of_its_oxygens_on_Si": 0.14, "share_of_its_oxygens_on_Hf": 0.59}}, "Si_O_Si_bridges": 46, "oxygens_on_one_Si": 4, "O_O_bonds": 0}, "HSE06_on_that_structure": {"vacuum_step_hafnia_less_silica_eV": -1.315, "slab_gap_eV": 2.438}, "structure_from_the_learned_potentials": {"cell_angstrom": [10.5, 10.5, 31.0], "elements": "O O Si O Si O Si O O O O Si O Si O O Si O O O O O O Si O O O O Si O O O Si Si Si O O Si O O Si O Si O O Si Si O O Si O Si Si O Si Si O O O O O O O O O O O Si O O Si Si O O Hf Hf O O O Hf Hf O O O O Hf Hf O Hf O Hf Hf O O O O O O O Hf Hf O O O O O O O O O Hf Hf O O O Hf Hf O O Hf O Hf O O O O Hf O Hf Hf O Hf Hf O O O O O Hf O Hf O O O O Tc O V O O V O O Tc O V O O O O O O O V O V O O V O O O O O", "tags": "000011001110110101010000001100001000010110110011101011110100011001001010111221221112122122212111212211112111122112121222212221112221122212121221111111111111111111111111111111", "positions_angstrom": [[2.664, 7.051, 7.687], [5.564, 3.476, 8.158], [6.219, 0.589, 7.188], [2.446, 10.055, 9.098], [4.211, 3.563, 12.16], [6.182, 9.475, 9.845], [6.163, 3.412, 6.658], [1.375, 8.033, 5.654], [8.49, 9.099, 12.133], [6.898, 6.858, 10.258], [4.267, 4.434, 15.763], [8.824, 4.387, 7.476], [4.662, 4.927, 12.913], [6.501, 1.626, 12.4], [7.292, 1.156, 8.3], [1.01, 5.284, 11.132], [5.41, 6.345, 6.164], [4.336, 7.336, 9.923], [6.736, 7.254, 5.855], [0.307, 9.592, 10.572], [0.376, 8.959, 7.906], [8.032, 5.595, 8.156], [9.531, 3.603, 8.716], [0.558, 3.048, 8.738], [3.46, 4.846, 8.737], [6.916, 9.828, 6.454], [5.122, 2.372, 12.815], [6.432, 1.412, 10.791], [0.179, 8.973, 6.307], [4.008, 6.889, 5.47], [3.392, 2.081, 8.758], [5.607, 4.732, 5.84], [1.151, 3.744, 11.614], [7.649, 8.38, 6.646], [3.836, 6.4, 8.614], [9.908, 4.815, 6.335], [5.872, 1.86, 6.191], [9.48, 10.118, 11.296], [5.21, 6.528, 7.763], [1.5, 7.562, 9.927], [9.47, 2.126, 13.078], [7.77, 8.082, 8.256], [5.754, 8.002, 10.47], [9.517, 6.78, 10.046], [9.162, 8.438, 6.008], [3.307, 0.58, 8.136], [8.117, 6.817, 9.212], [5.014, 8.649, 19.831], [10.409, 3.368, 12.578], [0.934, 4.253, 6.23], [2.585, 3.42, 12.32], [4.21, 3.451, 9.022], [7.07, 0.369, 9.741], [6.556, 0.165, 13.103], [1.179, 9.055, 9.32], [7.023, 9.131, 12.886], [0.987, 2.714, 5.608], [4.572, 3.563, 10.592], [1.383, 4.032, 7.759], [1.86, 5.415, 5.596], [4.829, 0.07, 7.884], [1.095, 2.884, 10.233], [8.601, 0.09, 10.056], [2.594, 0.757, 6.681], [7.766, 3.491, 6.676], [7.885, 2.41, 12.771], [0.278, 0.039, 5.801], [2.464, 6.873, 6.067], [5.861, 8.304, 12.085], [0.528, 1.597, 7.99], [0.437, 6.77, 10.882], [1.073, 1.298, 6.46], [10.286, 2.751, 21.442], [3.375, 10.076, 17.914], [6.014, 5.082, 21.172], [2.394, 8.69, 25.109], [0.923, 8.693, 23.716], [8.211, 5.555, 16.932], [8.894, 8.701, 23.508], [2.395, 1.688, 25.108], [9.076, 9.027, 21.37], [10.251, 0.098, 21.908], [7.567, 0.056, 21.608], [1.248, 10.441, 25.53], [7.369, 3.584, 21.463], [2.394, 5.186, 25.106], [10.311, 3.439, 23.993], [2.519, 10.125, 21.511], [7.648, 5.192, 25.093], [3.692, 6.939, 25.479], [5.057, 6.941, 24.003], [3.742, 4.726, 17.901], [3.691, 10.439, 25.484], [8.736, 1.32, 19.548], [10.248, 9.015, 19.717], [5.085, 6.817, 21.895], [8.894, 1.691, 23.511], [9.246, 6.754, 19.179], [0.926, 5.189, 23.71], [5.055, 10.44, 24.006], [2.981, 4.866, 21.5], [7.374, 2.034, 17.022], [5.084, 10.138, 21.799], [1.909, 4.044, 18.042], [3.64, 8.694, 23.523], [10.188, 2.156, 17.377], [10.072, 7.311, 21.806], [2.27, 3.042, 21.122], [0.831, 7.114, 18.042], [6.17, 8.692, 23.71], [5.058, 3.44, 24.003], [0.818, 7.071, 20.219], [4.168, 5.109, 19.888], [6.172, 1.689, 23.716], [9.08, 10.393, 17.146], [10.313, 6.941, 23.992], [3.573, 8.438, 21.358], [8.945, 6.944, 25.461], [6.502, 10.438, 25.528], [7.647, 8.692, 25.095], [8.898, 5.192, 23.508], [2.498, 8.188, 17.641], [1.247, 3.441, 25.53], [8.943, 10.443, 25.471], [3.644, 1.687, 23.522], [9.344, 6.957, 14.818], [0.223, 0.537, 15.864], [1.983, 1.307, 16.368], [7.649, 1.689, 25.099], [10.309, 10.443, 23.996], [3.692, 3.436, 25.479], [1.502, 1.235, 21.455], [8.439, 2.005, 21.481], [6.172, 5.192, 23.709], [6.503, 3.444, 25.524], [1.25, 6.938, 25.524], [2.325, 6.872, 21.712], [8.942, 3.442, 25.464], [9.774, 8.419, 17.896], [3.644, 5.186, 23.523], [0.675, 3.422, 19.419], [0.926, 1.692, 23.714], [6.504, 6.942, 25.523], [6.094, 0.592, 19.244], [9.785, 1.776, 14.611], [6.174, 9.871, 20.372], [5.708, 3.96, 17.668], [8.359, 5.41, 18.57], [2.464, 8.183, 19.62], [6.865, 5.513, 19.425], [0.224, 7.894, 14.085], [1.436, 1.369, 19.35], [0.323, 7.441, 12.361], [5.997, 2.948, 16.248], [0.068, 9.575, 14.385], [4.813, 5.597, 14.562], [7.946, 8.084, 16.904], [3.616, 6.61, 17.422], [9.271, 4.004, 19.015], [7.256, 8.51, 14.364], [4.758, 3.757, 21.932], [1.471, 7.429, 14.958], [4.932, 1.761, 15.75], [7.759, 7.231, 15.47], [0.853, 9.356, 16.958], [2.677, 1.127, 17.961], [6.725, 3.648, 14.91], [7.519, 8.678, 20.062], [8.776, 1.434, 17.875], [9.93, 0.851, 12.197], [3.932, 6.895, 14.594], [3.826, 2.25, 18.212], [1.134, 5.129, 20.355], [6.434, 6.181, 15.102]]}, "structure_after_r2SCAN": {"cell_angstrom": [10.5, 10.5, 31.0], "elements": "O O Si O Si O Si O O O O Si O Si O O Si O O O O O O Si O O O O Si O O O Si Si Si O O Si O O Si O Si O O Si Si O O Si O Si Si O Si Si O O O O O O O O O O O Si O O Si Si O O Hf Hf O O O Hf Hf O O O O Hf Hf O Hf O Hf Hf O O O O O O O Hf Hf O O O O O O O O O Hf Hf O O O Hf Hf O O Hf O Hf O O O O Hf O Hf Hf O Hf Hf O O O O O Hf O Hf O O O O Tc O V O O V O O Tc O V O O O O O O O V O V O O V O O O O O", "tags": "000011001110110101010000001100001000010110110011101011110100011001001010111221221112122122212111212211112111122112121222212221112221122212121221111111111111111111111111111111", "positions_angstrom": [[2.664, 7.051, 7.687], [5.564, 3.476, 8.158], [6.219, 0.589, 7.188], [2.446, 10.055, 9.098], [4.112, 3.553, 12.136], [6.191, 9.45, 9.812], [6.163, 3.412, 6.658], [1.375, 8.033, 5.654], [8.443, 9.114, 12.102], [6.86, 6.84, 10.243], [3.914, 4.471, 15.612], [8.824, 4.387, 7.476], [4.569, 4.945, 12.828], [6.377, 1.639, 12.309], [7.292, 1.156, 8.3], [0.964, 5.327, 11.166], [5.41, 6.345, 6.164], [4.309, 7.34, 9.917], [6.736, 7.254, 5.855], [0.239, 9.666, 10.549], [0.376, 8.959, 7.906], [8.032, 5.595, 8.156], [9.531, 3.603, 8.716], [0.558, 3.048, 8.738], [3.46, 4.846, 8.737], [6.916, 9.828, 6.454], [5.003, 2.354, 12.788], [6.219, 1.388, 10.715], [0.179, 8.973, 6.307], [4.008, 6.889, 5.47], [3.392, 2.081, 8.758], [5.607, 4.732, 5.84], [1.076, 3.778, 11.613], [7.649, 8.38, 6.646], [3.836, 6.4, 8.614], [9.908, 4.815, 6.335], [5.872, 1.86, 6.191], [9.429, 10.175, 11.314], [5.21, 6.528, 7.763], [1.443, 7.619, 10.009], [9.313, 2.205, 12.996], [7.77, 8.082, 8.256], [5.731, 7.998, 10.451], [9.474, 6.809, 10.1], [9.162, 8.438, 6.008], [3.307, 0.58, 8.136], [8.099, 6.815, 9.218], [4.495, 8.648, 19.617], [10.296, 3.423, 12.535], [0.934, 4.253, 6.23], [2.496, 3.428, 12.333], [4.21, 3.451, 9.022], [7.004, 0.382, 9.731], [6.522, 0.201, 13.047], [1.149, 9.089, 9.337], [6.974, 9.157, 12.849], [0.987, 2.714, 5.608], [4.524, 3.567, 10.591], [1.383, 4.032, 7.759], [1.86, 5.415, 5.596], [4.829, 0.07, 7.884], [1.074, 2.91, 10.24], [8.527, 0.24, 10.141], [2.594, 0.757, 6.681], [7.766, 3.491, 6.676], [7.752, 2.475, 12.586], [0.278, 0.039, 5.801], [2.464, 6.873, 6.067], [5.813, 8.324, 12.057], [0.528, 1.597, 7.99], [0.379, 6.818, 10.961], [1.073, 1.298, 6.46], [9.733, 2.726, 21.266], [2.934, 10.073, 17.77], [5.477, 5.054, 21.022], [1.825, 8.684, 24.959], [0.354, 8.686, 23.565], [7.774, 5.627, 16.763], [8.325, 8.695, 23.358], [1.826, 1.682, 24.958], [8.549, 9.021, 21.231], [9.701, 0.101, 21.758], [7.018, 0.04, 21.469], [0.679, 10.435, 25.379], [6.818, 3.542, 21.284], [1.826, 5.18, 24.956], [9.742, 3.433, 23.843], [1.966, 10.111, 21.368], [7.079, 5.185, 24.943], [3.124, 6.932, 25.328], [4.488, 6.934, 23.853], [3.264, 4.731, 17.756], [3.122, 10.433, 25.334], [8.231, 1.278, 19.394], [9.741, 9.021, 19.596], [4.542, 6.809, 21.732], [8.325, 1.684, 23.361], [8.772, 6.758, 19.039], [0.357, 5.182, 23.56], [4.486, 10.434, 23.855], [2.447, 4.886, 21.348], [6.883, 2.074, 16.909], [4.552, 10.128, 21.621], [1.441, 4.025, 17.901], [3.071, 8.688, 23.372], [9.739, 2.18, 17.32], [9.528, 7.304, 21.652], [1.713, 3.07, 21.008], [0.323, 7.164, 17.875], [5.601, 8.685, 23.559], [4.49, 3.433, 23.852], [0.31, 7.086, 20.066], [3.669, 5.094, 19.736], [5.603, 1.682, 23.566], [8.568, 10.446, 16.95], [9.744, 6.934, 23.841], [3.036, 8.435, 21.186], [8.376, 6.937, 25.311], [5.933, 10.432, 25.377], [7.078, 8.685, 24.944], [8.329, 5.186, 23.358], [2.006, 8.192, 17.421], [0.678, 3.434, 25.379], [8.374, 10.437, 25.321], [3.075, 1.681, 23.372], [9.213, 7.148, 15.077], [-0.163, 0.639, 15.805], [1.588, 1.392, 16.283], [7.08, 1.683, 24.948], [9.74, 10.437, 23.846], [3.123, 3.429, 25.328], [0.978, 1.241, 21.337], [7.892, 1.969, 21.332], [5.603, 5.185, 23.558], [5.934, 3.437, 25.374], [0.681, 6.931, 25.374], [1.789, 6.892, 21.578], [8.374, 3.436, 25.314], [9.3, 8.485, 17.768], [3.075, 5.18, 23.372], [0.19, 3.414, 19.266], [0.357, 1.685, 23.563], [5.935, 6.936, 25.372], [5.606, 0.598, 19.133], [9.463, 1.909, 14.563], [5.648, 9.825, 20.212], [5.278, 4.042, 17.553], [7.878, 5.438, 18.437], [1.976, 8.162, 19.448], [6.406, 5.564, 19.309], [0.057, 7.964, 14.202], [0.985, 1.373, 19.23], [0.237, 7.437, 12.481], [5.553, 3.049, 16.114], [-0.195, 9.633, 14.329], [4.498, 5.668, 14.44], [7.378, 8.13, 16.902], [3.137, 6.597, 17.278], [8.765, 4.021, 18.845], [7.168, 8.525, 14.32], [4.205, 3.757, 21.785], [1.316, 7.7, 15.199], [4.481, 1.889, 15.575], [7.46, 7.229, 15.51], [0.372, 9.505, 16.967], [2.26, 1.131, 17.875], [6.374, 3.726, 14.818], [7.038, 8.716, 19.851], [8.291, 1.45, 17.738], [9.883, 0.892, 12.242], [3.522, 6.892, 14.332], [3.421, 2.242, 18.136], [0.63, 5.149, 20.168], [6.055, 6.333, 15.001]]}, "run_times": ["melt and quench of 2 cells with the learned potential PET-MAD, 64 runs (174 atoms): 2,580 to 5,944 s each on 4 vCPUs (AMD EPYC, Intel Xeon).", "r²SCAN relaxation, 127 runs (174 atoms): 127 to 1,290 s each on 16 vCPUs (AMD EPYC, Intel Xeon).", "HSE06 single point, 4 runs (174 atoms): 1,443 to 2,003 s each on 16 vCPUs (Intel Xeon)."]}